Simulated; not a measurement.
{"formula": "Cr2Fe3Al3", "space_group": "Immm", "property": "relaxed structure and formation energy", "method": {"name": "r²SCAN", "program": "dft", "known_error": "On magnetic metals in our tests, it missed measured formation enthalpies by 0.08 eV per atom and volumes by 2% on average. Its competing phases and elements may have used one too. Put on one zero, their energies agreed within 0.13 meV per atom in nine of ten, but about one magnetic run in fifty ended in another state."}, "notes": ["A learned potential took the relaxation's first steps, and DFT finished it. No distortion of lower symmetry was looked for, except any that an order of spins or orbitals brings, so the crystal may be unstable against one.", "The hull is built from a list of measured and predicted phases of these elements, in the same method. Most of those were relaxed by a learned potential and then loosely by DFT, which in a few left the potential's cell as it was.", "In our tests the cohesive energies of 22 transition metals missed by 0.4 eV per atom on average, and a compound carries its elements' errors in proportion.", "The states at the Fermi level are averaged over about 0.1 eV.", "A label such as Fe1 counts that element's sites, in the structure's order.", "The formation energy is relative to antiferromagnetic bcc Cr, ferromagnetic bcc Fe and fcc Al.", "Our list of phases has no other structure of this formula, so none was compared.", "r²SCAN puts the magnetic metals Cr, Fe and Co too low in energy beside many of their compounds, so one that has been made can seem unstable, most of all where that element is among its competing phases. In our tests, the formation energies of CoSb, Co₂P, Zr₂Co, HfCo₂, FeGe, FeSi and Cr₃Si lay about 0.1 to 0.2 eV per atom above measured ones, but those of Pt's alloys with Cr or Fe (CrPt₃, FePt, FePt₃ and Fe₃Pt) lay about as far below.", "r²SCAN can give a metal moments that are too large, or that the real one lacks, and can choose the wrong order."], "structure": {"cell": {"a": 2.882, "b": 4.065, "c": 16.775}, "sites": [["Cr", "4i", 0, 0, 0.2544], ["Fe", "2a", 0, 0, 0], ["Fe", "4j", 0.5, 0, 0.373], ["Al", "2c", 0.5, 0.5, 0], ["Al", "4j", 0.5, 0, 0.1217]], "relaxed_in": "r²SCAN", "before_relaxation": {"source": "a calculated one from the Alexandria database", "space_group": "Immm", "cell": {"a": 2.85, "b": 4.019, "c": 16.396}, "sites": [["Cr", "4i", 0, 0, 0.2568], ["Fe", "2a", 0, 0, 0], ["Fe", "4j", 0.5, 0, 0.3706], ["Al", "2c", 0.5, 0.5, 0], ["Al", "4j", 0.5, 0, 0.1228]]}}, "values": {"formation_energy_eV_per_atom": -0.073, "energy_above_hull_meV_per_atom": 142, "cohesive_energy_eV_per_atom": 4.04, "band_gap_eV": 0.0, "states_at_fermi_level_per_eV_per_atom": 0.54, "unenhanced_sommerfeld_coefficient_mJ_per_K2_per_mol_of_atoms": 1.28, "density_g_per_cm3": 5.96, "volume_Å3_per_atom": 12.28, "magnetic_order": "antiferromagnetic", "kind_of_order_is_decided_in_this_method": true, "net_moment_μB_per_formula_unit": 0.0, "dimensions_of_bonding": 3, "is_polar": false, "nearest_neighbours_Å": {"Cr–Fe": 2.46, "Fe–Al": 2.49}, "neighbours": {"Cr": "4 Fe (2 at 2.46 and 2 at 2.95 Å), 6 Cr (4 at 2.50 and 2 at 2.88 Å) and 4 Al (2 at 2.65 and 2 at 2.91 Å)", "Fe1": "8 Al (4 at 2.49 and 4 at 2.50 Å) and 6 Fe (2 at 2.88 and 4 at 2.94 Å)", "Fe2": "4 Cr (2 at 2.46 and 2 at 2.95 Å), 6 Al (4 at 2.49 and 2 at 2.57 Å) and 4 Fe (2 at 2.88 and 2 at 2.94 Å)", "Al1": "8 Fe (4 at 2.49 and 4 at 2.57 Å) and 6 Al at 2.88 Å", "Al2": "6 Fe (4 at 2.49 and 2 at 2.50 Å), 4 Cr (2 at 2.65 and 2 at 2.91 Å) and 4 Al at 2.88 Å"}, "lowest_mixture_of_other_formulas": [{"formula": "Fe2Al", "space_group": "P-3m1", "share_of_atoms": 0.562, "formation_energy_eV_per_atom": -0.227, "structure_is_from": "Alexandria"}, {"formula": "CrAl", "space_group": "Pm-3m", "share_of_atoms": 0.375, "formation_energy_eV_per_atom": -0.232, "structure_is_by_analogy": true}, {"formula": "Cr", "share_of_atoms": 0.062}], "energy_above_that_mixture_meV_per_atom": 142}, "notes_on_the_results": {"notes": ["The relaxed crystal is itself among the listed phases, one from Alexandria."]}, "run_times": {"relaxation_and_ground_state": ["The learned potential PET-OMat, first guess at the structure, which DFT may not use (8 atoms): 10 s on 4 vCPUs (AMD EPYC).", "r²SCAN single point, 7 runs (8 atoms, spin-polarised): from 1.8 min (96 k-points) to 5.9 min (512 k-points, light settings) on 4 vCPUs (AMD EPYC), summing to 32 min.", "r²SCAN single point (16 atoms, 256 k-points, spin-polarised, light settings): 3.9 min on 16 vCPUs (AMD EPYC).", "r²SCAN relaxation, 7 runs (spin-polarised): from 15 s (8 atoms, 400 k-points, 7 steps) to 35 s (16 atoms, 220 k-points, 7 steps) on 16 vCPUs (AMD EPYC), summing to 2.9 min.", "r²SCAN single point, 15 runs (8 atoms): from 11 s (512 k-points, light settings) to 49 s (480 k-points, spin-polarised, light settings) on 4 vCPUs (AMD EPYC), summing to 5.7 min.", "r²SCAN single point, 23 runs (spin-polarised): from 11 s (8 atoms, 800 k-points, light settings) to 34 s (16 atoms, 480 k-points) on 16 vCPUs, summing to 7.6 min.", "r²SCAN relaxation, with its SCF unconverged (16 atoms, 220 k-points, spin-polarised): 63 s on 16 vCPUs (AMD EPYC).", "r²SCAN relaxation (16 atoms, 220 k-points, spin-polarised, 9 steps): 15 min on 16 vCPUs (AMD EPYC).", "r²SCAN single point with band energies (16 atoms, 480 k-points, bands at 234 k-points, spin-polarised): 87 s on 16 vCPUs (Intel Xeon).", "Together these used 11 vCPU-hours."]}}